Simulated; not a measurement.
{"formula": "C26H18Cl2N2Pd", "space_group": "P-1", "property": "band gap", "method": {"name": "HSE06, without phonons or spin–orbit coupling, but for the values that name the coupling", "program": "dft", "known_error": ""}, "notes": ["If this gap lies between the filled and the empty d levels of Pd, excitations within that shell can absorb light far below it.", "Coordinates of k are in the reciprocal axes of the conventional cell."], "structure": {"cell": {"a": 8.034, "b": 8.832, "c": 8.964, "alpha": 66.47, "beta": 75.54, "gamma": 67.21}, "sites": [["N", "2i", 0.1019, 0.7574, 0.9765], ["H", "2i", 0.0488, 0.3175, 0.5233], ["H", "2i", 0.1293, 0.0062, 0.2308], ["H", "2i", 0.1627, 0.4299, 0.667], ["H", "2i", 0.1968, 0.0419, 0.4667], ["H", "2i", 0.1917, 0.7664, 0.2344], ["H", "2i", 0.3196, 0.3076, 0.9099], ["H", "2i", 0.3968, 0.5235, 0.4254], ["H", "2i", 0.4564, 0.7665, 0.6134], ["H", "2i", 0.48, 0.1914, 0.1534], ["Pd", "1a", 0, 0, 0], ["C", "2i", 0.0163, 0.3068, 0.4185], ["C", "2i", 0.0619, 0.7352, 0.85], ["C", "2i", 0.0632, 0.1273, 0.256], ["C", "2i", 0.101, 0.5557, 0.6843], ["C", "2i", 0.1007, 0.1481, 0.3861], ["C", "2i", 0.1428, 0.5717, 0.821], ["C", "2i", 0.216, 0.6221, 0.0811], ["C", "2i", 0.2598, 0.4329, 0.9286], ["C", "2i", 0.2564, 0.6418, 0.2157], ["C", "2i", 0.2983, 0.4546, 0.0601], ["C", "2i", 0.3707, 0.5047, 0.3223], ["C", "2i", 0.4172, 0.3163, 0.1724], ["C", "2i", 0.4528, 0.3401, 0.3012], ["Cl", "2i", 0.227, 0.0819, 0.8026]], "relaxed_in": "r²SCAN+rVV10", "starting_structure": "a measured one from the Crystallography Open Database"}, "values": {"band_gap_eV": 2.5, "gap_type": "indirect", "valence_top_at": "zone-boundary point k = (0.5, 0, 0.5)", "conduction_bottom_at": "zone-boundary point k = (0.5, 0, 0)", "least_direct_gap_eV": 2.57, "least_direct_gap_at": "zone-boundary point k = (0.5, 0, 0.5)", "band_gap_with_spin_orbit_eV": 2.49}, "ground_state": {"method": "r²SCAN+rVV10", "program": "dft", "energy_above_hull_meV_per_atom": 202, "band_gap_eV": 1.85, "magnetic_order": "none"}, "notes_on_the_results": {"notes": ["The gap with spin–orbit coupling is HSE06's, less the 0.01 eV that the coupling takes from the gap in r²SCAN on this structure."]}, "run_times": {"this_property": ["HSE06 single point with band energies (49 atoms, 3×3×3 k-mesh, bands at 7 k-points): 31 s on 32 vCPUs (AMD EPYC).", "r²SCAN single point, 2 runs (49 atoms): 9 s (3×3×3 k-mesh) and 16 s (80 k-points) on 16 vCPUs (AMD EPYC).", "r²SCAN single point with band energies, 3 runs (49 atoms, 3×3×3 k-mesh): from 15 s (bands at 15 k-points) to 23 s (bands at 90 k-points) on 16 vCPUs (AMD EPYC), summing to 54 s.", "r²SCAN+SOC single point with band energies (49 atoms, 3×3×3 k-mesh, with a search for the band edges over many further k-points): 18 s on 16 vCPUs (AMD EPYC).", "Together these used 42 vCPU-minutes.", "Of these, the runs added for a study of the band edges with spin–orbit coupling (methods run: r²SCAN, r²SCAN+SOC) used 26 vCPU-minutes.", "A calculation may also rest on runs that weren't added for it."]}}